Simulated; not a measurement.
{"formula": "Sb16Se21S3", "space_group": "P-1", "property": "Mössbauer parameters", "of": {"nucleus": "121Sb"}, "method": {"name": "r²SCAN+rVV10", "program": "dft", "known_error": "In our tests its isomer shifts missed 16 measured ones by 0.5 mm/s on average, and its quadrupole couplings missed 83 measured ones of various elements, three of them Sb's, by 10% in the median."}, "notes": ["The parameters are for atoms at rest. Velocities are for the γ ray of 37.13 keV. The coupling is eQVzz, for the ground level's tabulated quadrupole moment Q of −543 mb (Stone, IAEA, INDC(NDS)-0833, 2021). A site's number counts its element's sites in the structure's order.", "The isomer shift is against InSb, from the density at the nucleus by a straight line that is fitted to the measured shifts of 16 sites. In our tests that line put InSb itself at +0.47 mm/s, and not at zero. How well it ranks similar crystals hasn't been tested.", "Spin–orbit coupling is left out, which can move the gradients at and beside Sb. In our tests it moved some heavy elements' by next to nothing, and Bi's in Bi₂Se₃ by over half.", "The remaining notes are on the crystal's structure and ground state.", "Without spin–orbit coupling, a narrow gap in r²SCAN+rVV10 of a compound of Sb, Te, Hg or Tl can be too wide as well as too narrow."], "structure": {"cell": {"a": 14.046, "b": 14.048, "c": 14.379, "alpha": 108.29, "beta": 108.12, "gamma": 111.15}, "sites": [["Sb", "2i", 0.0374, 0.3669, 0.0291], ["Sb", "2i", 0.1047, 0.6399, 0.361], ["Sb", "2i", 0.1174, 0.1548, 0.1432], ["Sb", "2i", 0.1166, 0.2883, 0.5305], ["Sb", "2i", 0.1318, 0.0984, 0.8561], ["Sb", "2i", 0.1358, 0.9582, 0.4696], ["Sb", "2i", 0.155, 0.6147, 0.6472], ["Sb", "2i", 0.2123, 0.8844, 0.9696], ["Sb", "2i", 0.2896, 0.6173, 0.032], ["Sb", "2i", 0.3429, 0.8817, 0.358], ["Sb", "2i", 0.3628, 0.3984, 0.1414], ["Sb", "2i", 0.3682, 0.5397, 0.5307], ["Sb", "2i", 0.3833, 0.2131, 0.4689], ["Sb", "2i", 0.3842, 0.3445, 0.8531], ["Sb", "2i", 0.4035, 0.8698, 0.6456], ["Sb", "2i", 0.4604, 0.133, 0.97], ["Se", "2i", 0.0305, 0.9, 0.054], ["Se", "2i", 0.053, 0.8621, 0.7908], ["Se", "2i", 0.0972, 0.1549, 0.6286], ["Se", "2i", 0.0987, 0.6536, 0.8735], ["Se", "2i", 0.1016, 0.4743, 0.447], ["Se", "2i", 0.1381, 0.4453, 0.7101], ["Se", "2i", 0.148, 0.7811, 0.5556], ["Se", "2i", 0.1538, 0.0962, 0.3726], ["Se", "2i", 0.1534, 0.6006, 0.1298], ["Se", "2i", 0.1952, 0.3899, 0.2097], ["Se", "2i", 0.2206, 0.3514, 0.9453], ["Se", "2i", 0.3025, 0.1098, 0.7896], ["Se", "2i", 0.3459, 0.8998, 0.871], ["Se", "2i", 0.3509, 0.4056, 0.6268], ["Se", "2i", 0.3623, 0.0532, 0.2909], ["Se", "2i", 0.3904, 0.6977, 0.7104], ["Se", "2i", 0.3989, 0.3458, 0.369], ["Se", "2i", 0.4028, 0.0328, 0.5559], ["Se", "2i", 0.4059, 0.8506, 0.1272], ["Se", "2i", 0.4451, 0.638, 0.2116], ["Se", "2i", 0.4721, 0.6016, 0.9486], ["S", "2i", 0.1203, 0.8086, 0.3025], ["S", "2i", 0.2683, 0.1525, 0.0448], ["S", "2i", 0.3462, 0.7323, 0.4548]], "relaxed_in": "r²SCAN+rVV10", "starting_structure": "an ordered model of a disordered alloy, made by putting other elements into a structure from the Materials Project or the Crystallography Open Database and relaxing it with the learned potential PET-OMat"}, "values": {"sites": {"Sb1": {"isomer_shift_mm_per_s": -5.93, "quadrupole_coupling_mm_per_s": 6.05, "Vzz_1e21_V_per_m2": -13.8, "asymmetry": 0.33, "Vzz_axis": "at 42° to its shortest bond (to Se)"}, "Sb2": {"isomer_shift_mm_per_s": -6.26, "quadrupole_coupling_mm_per_s": 9.18, "Vzz_1e21_V_per_m2": -20.9, "asymmetry": 0.05, "Vzz_axis": "towards a neighbouring Se"}, "Sb3": {"isomer_shift_mm_per_s": -6.16, "quadrupole_coupling_mm_per_s": 7.71, "Vzz_1e21_V_per_m2": -17.6, "asymmetry": 0.2, "Vzz_axis": "at 15° to its shortest bond (to Se)"}, "Sb4": {"isomer_shift_mm_per_s": -5.85, "quadrupole_coupling_mm_per_s": 6.33, "Vzz_1e21_V_per_m2": -14.4, "asymmetry": 0.39, "Vzz_axis": "at 43° to its shortest bond (to Se)"}, "Sb5": {"isomer_shift_mm_per_s": -5.91, "quadrupole_coupling_mm_per_s": 7.56, "Vzz_1e21_V_per_m2": -17.2, "asymmetry": 0.06, "Vzz_axis": "at 14° to its shortest bond (to S)"}, "Sb6": {"isomer_shift_mm_per_s": -5.95, "quadrupole_coupling_mm_per_s": 6.17, "Vzz_1e21_V_per_m2": -14.1, "asymmetry": 0.49, "Vzz_axis": "at 44° to its shortest bond (to S)"}, "Sb7": {"isomer_shift_mm_per_s": -6.0, "quadrupole_coupling_mm_per_s": 7.34, "Vzz_1e21_V_per_m2": -16.7, "asymmetry": 0.09, "Vzz_axis": "at 20° to its shortest bond (to Se)"}, "Sb8": {"isomer_shift_mm_per_s": -5.72, "quadrupole_coupling_mm_per_s": 6.76, "Vzz_1e21_V_per_m2": -15.4, "asymmetry": 0.36, "Vzz_axis": "at 57° to its shortest bond (to Se)"}, "Sb9": {"isomer_shift_mm_per_s": -5.93, "quadrupole_coupling_mm_per_s": 6.18, "Vzz_1e21_V_per_m2": -14.1, "asymmetry": 0.33, "Vzz_axis": "at 40° to its shortest bond (to Se)"}, "Sb10": {"isomer_shift_mm_per_s": -6.14, "quadrupole_coupling_mm_per_s": 8.83, "Vzz_1e21_V_per_m2": -20.1, "asymmetry": 0.04, "Vzz_axis": "at 13° to its shortest bond (to Se)"}, "Sb11": {"isomer_shift_mm_per_s": -6.2, "quadrupole_coupling_mm_per_s": 7.97, "Vzz_1e21_V_per_m2": -18.2, "asymmetry": 0.24, "Vzz_axis": "at 13° to its shortest bond (to Se)"}, "Sb12": {"isomer_shift_mm_per_s": -5.7, "quadrupole_coupling_mm_per_s": 6.76, "Vzz_1e21_V_per_m2": -15.4, "asymmetry": 0.31, "Vzz_axis": "at 56° to its shortest bond (to Se)"}, "Sb13": {"isomer_shift_mm_per_s": -5.65, "quadrupole_coupling_mm_per_s": 6.73, "Vzz_1e21_V_per_m2": -15.4, "asymmetry": 0.35, "Vzz_axis": "at 54° to its shortest bond (to Se)"}, "Sb14": {"isomer_shift_mm_per_s": -5.97, "quadrupole_coupling_mm_per_s": 7.54, "Vzz_1e21_V_per_m2": -17.2, "asymmetry": 0.05, "Vzz_axis": "at 17° to its shortest bond (to Se)"}, "Sb15": {"isomer_shift_mm_per_s": -6.01, "quadrupole_coupling_mm_per_s": 7.03, "Vzz_1e21_V_per_m2": -16.0, "asymmetry": 0.08, "Vzz_axis": "at 17° to its shortest bond (to S)"}, "Sb16": {"isomer_shift_mm_per_s": -5.79, "quadrupole_coupling_mm_per_s": 6.59, "Vzz_1e21_V_per_m2": -15.0, "asymmetry": 0.37, "Vzz_axis": "at 56° to its shortest bond (to Se)"}}, "mean_isomer_shift_mm_per_s": -5.95}, "ground_state": {"method": "r²SCAN+rVV10", "program": "dft", "energy_above_hull_meV_per_atom": 2, "magnetic_order": "none"}, "notes_on_the_results": {"notes": ["By Löwdin's projections, Sb10's valence shell holds 1.88 s and 2.46 p electrons, of which the p orbital along the axis of Vzz holds 0.91 electrons, and the two across it 0.77 each on average; Sb11's valence shell holds 1.89 s and 2.48 p electrons, of which the p orbital along the axis of Vzz holds 0.90 electrons, and the two across it 0.79 each on average; Sb2's valence shell holds 1.89 s and 2.45 p electrons, of which the p orbital along the axis of Vzz holds 0.91 electrons, and the two across it 0.77 each on average. These counts move charge from anions to cations, so they compare only between sites with like neighbours, and to about 0.03 electron. In our tests an imbalance of under 0.2 electron followed the gradient poorly. In a few test crystals an s electron was worth about −19 mm/s of shift, and a p electron +1."]}, "run_times": {"this_property": ["r²SCAN+rVV10 single point with electric field gradients (80 atoms, 3×3×3 k-mesh): 4.3 min on 16 vCPUs (AMD EPYC).", "r²SCAN+rVV10 single point (80 atoms, 3×3×3 k-mesh): 8.0 min on 16 vCPUs (AMD EPYC).", "Together these used 3.3 vCPU-hours."]}}